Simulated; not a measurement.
{"formula": "Na2OsCdH6", "space_group": "P-3m1", "property": "spin–orbit splittings at the band edges", "method": {"name": "r²SCAN with spin–orbit coupling", "program": "dft", "known_error": "In our tests on 11 semiconductors with no atom heavier than tellurium, r²SCAN's split-off energies were typically 5% under the measured ones (in Carrier and Wei, arXiv:cond-mat/0403409), while its gaps are usually too narrow, and its spin splittings have had only one test against measurement (Sakano et al., arXiv:1205.3005)."}, "notes": ["The bands, and so the gap, were made self-consistent with spin–orbit coupling, with no atom moved.", "The crystal has an inversion, which with time reversal keeps every level twofold, so no band's spins are split.", "The remaining notes are on the crystal's structure and ground state.", "The gap in r²SCAN is typically 20 to 30% too narrow, by our tests."], "structure": {"cell": {"a": 5.357, "c": 5.255}, "sites": [["Na", "2d", "1/3", "2/3", 0.1306], ["Os", "1a", 0, 0, 0], ["Cd", "1b", 0, 0, 0.5], ["H", "6i", 0.156, 0.844, 0.8259]], "relaxed_in": "r²SCAN", "starting_structure": "a calculated one from the Alexandria database"}, "values": {"r²SCAN_gap_without_the_coupling_eV": 2.32, "r²SCAN_gap_with_the_coupling_eV": 2.29, "valence_top_at": "M", "conduction_bottom_at": "L", "valence_spin_splitting_meV": 0, "valence_spin_splitting_coefficient_α_eV_Å": 0, "conduction_spin_splitting_meV": 0, "conduction_spin_splitting_coefficient_α_eV_Å": 0}, "ground_state": {"method": "r²SCAN", "program": "dft", "energy_above_hull_meV_per_atom": 33, "magnetic_order": "none"}, "notes_on_the_results": {"notes": ["Without the coupling, neither edge is a threefold level that lies clear of the other bands, so no split-off energy is given."]}, "run_times": {"this_property": ["r²SCAN+SOC single point with band energies (10 atoms, 5×5×5 k-mesh, with a search for the band edges over many further k-points): 8 s on 16 vCPUs (Intel Xeon)."]}}